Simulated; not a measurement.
{"formula": "Au2TiTe3", "space_group": "C2/m", "property": "Mössbauer parameters", "of": {"nucleus": "197Au"}, "method": {"name": "r²SCAN+rVV10", "program": "dft", "known_error": "Those of linear gold(I) were 11 to 38% too small, and those of square-planar gold(III) up to 1.9 mm/s off, most of all where the measured one is near zero."}, "notes": ["Spin–orbit coupling is left out, which can move the gradients at and beside Au and Te. In our tests it moved some heavy elements' by next to nothing, and Bi's in Bi₂Se₃ by over half.", "The remaining notes are on the crystal's structure and ground state.", "Without spin–orbit coupling, a narrow gap in r²SCAN+rVV10 of a compound of Sb, Te, Hg or Tl can be too wide as well as too narrow."], "values": {"sites": {"Au1": {"isomer_shift_mm_per_s": null, "quadrupole_splitting_mm_per_s": 1.57, "Vzz_1e21_V_per_m2": 14.5, "asymmetry": 0.37, "Vzz_axis": "at 90° to its shortest bond (to Te)"}, "Au2": {"isomer_shift_mm_per_s": null, "quadrupole_splitting_mm_per_s": -2.2, "Vzz_1e21_V_per_m2": -20.2, "asymmetry": 0.38, "Vzz_axis": "at 22° to its shortest bond (to Te)"}}}, "structure": {"cell": {"a": 20.279, "b": 4.127, "c": 7.337, "beta": 94.14}, "sites": [["Au", "4i", 0.0457, 0, 0.1565], ["Au", "4i", 0.2947, 0, 0.5498], ["Ti", "4i", 0.3538, 0, 0.9318], ["Te", "4i", 0.0983, 0, 0.8307], ["Te", "4i", 0.2437, 0, 0.1884], ["Te", "4i", 0.4244, 0, 0.6203]], "relaxed_in": "r²SCAN+rVV10", "starting_structure": "a guess, made by putting other elements into another crystal's structure, and relaxing or resizing it with learned potentials"}, "ground_state": {"method": "r²SCAN+rVV10", "program": "dft", "energy_above_hull_meV_per_atom": 67, "magnetic_order": "none"}, "notes_on_the_results": {"notes": ["The parameters are for atoms at rest. Velocities are for the γ ray of 77.3 keV. The splitting has the sign of eQVzz, for the ground level's tabulated quadrupole moment Q of +547 mb (Stone, IAEA, INDC(NDS)-0833, 2021). A site's number counts its element's sites in the structure's order.", "At Au1 the isomer shift comes out as +0.68 mm/s.", "At Au2 the isomer shift comes out as +0.30 mm/s.", "By Löwdin's projections in the DFT code, Au1's d orbitals hold 9.69 electrons, and dxy + dx²−y² − (dxz + dyz)/2 − dz² is +0.02, with z along the axis of Vzz; Au2's d orbitals hold 9.75 electrons, and dxy + dx²−y² − (dxz + dyz)/2 − dz² is +0.05, with z along the axis of Vzz. These counts move charge from anions to cations, so they compare only between sites with like neighbours, and to about 0.03 electron. A positive imbalance makes Vzz more positive, but uneven p orbitals, which aren't counted, often outweigh it.", "The isomer shift is against a source in Pt, from the density at the nucleus by a straight line that is fitted to the measured shifts of 12 sites. It misses those by nearly a fifth of their range, so the shift isn't given as a value."]}, "run_times": {"this_property": ["r²SCAN+rVV10 single point with electric field gradients (12 atoms, 135 k-points): 54 s on 4 vCPUs (Intel Xeon).", "r²SCAN+rVV10 single point (12 atoms, 135 k-points): 15 s on 16 vCPUs (AMD EPYC).", "Together these used 7.6 vCPU-minutes."]}}